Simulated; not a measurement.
{"formula": "NiRhIr", "space_group": "Imm2", "property": "Bader charges", "method": {"name": "r²SCAN, with Bader's analysis of the density", "program": "our DFT code", "known_error": "In our tests on over 100 crystals, our DFT code's and VASP's mean charges of an element differed by 0.01 e in the median, and by about 0.3 e at most, in perchlorates, where our DFT code's match a calculation with all the electrons."}, "notes": ["A Bader charge is not an oxidation state: in a salt it's usually smaller, and in an alloy it also counts how the atoms share the space.", "Our own script averages the atoms' charges, and gives any maximum of the density on a bond between two like atoms of a non-metal or metalloid to those atoms.", "Electrons between the atoms, as in an electride, count as an atom's unless the density has a maximum there.", "The values leave out spin–orbit coupling."], "values": {"mean_charges_e": {"Ni": 0.23, "Rh": 0.0, "Ir": -0.23}, "mean_basin_volumes_Å3": {"Ni": 9.9, "Rh": 13.4, "Ir": 15.3}}, "structure": {"cell": {"a": 2.685, "b": 3.67, "c": 7.835}, "sites": [["Ni", "2a", 0, 0, 0], ["Rh", "2a", 0, 0, 0.3319], ["Ir", "2a", 0, 0, 0.6612]], "relaxed_in": "r²SCAN", "starting_structure": "a calculated one from the Alexandria database"}, "ground_state": {"method": "r²SCAN", "program": "our DFT code", "energy_above_hull_meV_per_atom": 36, "magnetic_order": "none", "kind_of_order_is_decided_in_this_method": false}, "run_times": {"this_property": ["Our DFT code, r²SCAN single point with Bader charges (3 atoms, 6,000 k-points): 39 s on 4 vCPUs (AMD EPYC)."]}}